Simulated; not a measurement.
{"formula": "PdSe2", "space_group": "R-3m", "property": "band gap", "method": {"name": "HSE06, without phonons or spin–orbit coupling", "program": "dft", "known_error": "In our tests HSE06 closed several narrow gaps, of up to 0.3 eV, and an optical one of 0.75 eV. A zero can also be false where the real crystal has a lower symmetry."}, "notes": ["The calculation keeps the crystal's symmetry, so it could miss a gap that needs orbitals or charges to order, or atoms to pair."], "structure": {"cell": {"a": 3.679, "c": 16.852}, "sites": [["Pd", "3a", 0, 0, 0], ["Se", "6c", 0, 0, 0.2544]], "relaxed_in": "r²SCAN+rVV10", "starting_structure": "a calculated one from the Open Quantum Materials Database"}, "values": {"band_gap_eV": 0.0}, "measured": ["Measured on PdSe2 (layered pentagonal, Pbca): band gap 0.5 eV (optical transmission and reflection).", "Measured on PdSe2 (distorted pyrite-type orthorhombic, Pbca): band gap 0.4 eV."], "ground_state": {"method": "r²SCAN+rVV10", "program": "dft", "energy_above_hull_meV_per_atom": 38, "band_gap_eV": 0.0, "magnetic_order": "none"}, "notes_on_the_results": {"notes": ["The valence and conduction bands overlap, by at least 0.27 eV.", "The remaining notes are on the crystal's structure and ground state.", "The crystal's relaxation began in space group C2/m with 3 atoms in the primitive cell, and ended within 0.03 Å of the higher symmetry of space group R-3m.", "The crystal lies 38 meV per atom above another structure of this formula, one built by analogy with a form of PtSe₂, in space group P-3m1.", "Another structure of this formula, a measured one (COD 1539273) in space group Pbca, lies 29 meV per atom below the crystal."]}, "run_times": {"this_property": ["HSE06 single point with band energies (3 atoms, 256 k-points, bands at 4 k-points): 30 s on 16 vCPUs (Intel Xeon).", "HSE06 single point (3 atoms, 256 k-points): 13 s on 16 vCPUs (Intel Xeon).", "Together these used 11 vCPU-minutes."]}}